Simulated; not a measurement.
{"formula": "EuPtIn4", "space_group": "Cmcm", "property": "electric field gradients and quadrupole couplings", "method": {"name": "r²SCAN", "program": "dft", "known_error": "These runs use the DFT code's usual PAW data, as the ground state did."}, "notes": ["The gradients are for atoms at rest. Vzz is the tensor's principal value of largest size. A coupling is the size of eQVzz/h, for the isotope's tabulated quadrupole moment Q (Stone, IAEA, INDC(NDS)-0833, 2021). A site's number counts its element's sites in the structure's order.", "Spin–orbit coupling is left out, which can move the gradients at and beside Eu, Pt and In. In our tests it moved some heavy elements' by next to nothing, and Bi's in Bi₂Se₃ by over half.", "We haven't compared a gradient at Eu with measurement, so the known error doesn't cover it.", "We haven't compared a gradient at Pt with measurement, so the known error doesn't cover it.", "The remaining notes are on the crystal's structure and ground state.", "r²SCAN puts Eu's filled 4f levels too high, which narrows the gap of a compound of divalent Eu or closes it, and its volume can be 5% too small.", "r²SCAN can choose the wrong magnetic order in a metal."], "caution": "Some of these results are doubtful; see the notes after them.", "values": {"sites": {"Eu": {"Vzz_1e21_V_per_m2": 9.83, "asymmetry": 0.02, "isotope": "151Eu", "quadrupole_coupling_size_MHz": 215, "highest_NQR_line_MHz": 64.4}, "Pt": {"Vzz_1e21_V_per_m2": 5.72, "asymmetry": 0.11, "Vzz_axis": "along c"}, "In1": {"Vzz_1e21_V_per_m2": -8.77, "asymmetry": 0.94, "isotope": "115In", "quadrupole_coupling_size_MHz": 164, "highest_NQR_line_MHz": 25.2}, "In2": {"Vzz_1e21_V_per_m2": -17.7, "asymmetry": 0.05, "isotope": "115In", "quadrupole_coupling_size_MHz": 331, "highest_NQR_line_MHz": 55.2}, "In3": {"Vzz_1e21_V_per_m2": 7.79, "asymmetry": 0.89, "isotope": "115In", "quadrupole_coupling_size_MHz": 145, "highest_NQR_line_MHz": 22.6}}}, "structure": {"cell": {"a": 4.554, "b": 17, "c": 7.415}, "sites": [["Eu", "4c", 0, 0.3752, 0.25], ["Pt", "4c", 0, 0.7236, 0.25], ["In", "4a", 0, 0, 0], ["In", "4c", 0, 0.5661, 0.25], ["In", "8f", 0, 0.1835, 0.0475]], "relaxed_in": "r²SCAN", "starting_structure": "a calculated one from the Open Quantum Materials Database"}, "ground_state": {"method": "r²SCAN", "program": "dft", "energy_above_hull_meV_per_atom": 0, "magnetic_order": "antiferromagnetic"}, "notes_on_the_results": {"notes": ["At Pt, a coarser mesh of k-points changes the gradient by 8%.", "By Löwdin's projections in the DFT code, Pt's d orbitals hold 9.07 electrons, and dxy + dx²−y² − (dxz + dyz)/2 − dz² is −0.01, with z along the axis of Vzz. These counts move charge from anions to cations, so they compare only between sites with like neighbours, and to about 0.03 electron. A positive imbalance makes Vzz more positive, but uneven p orbitals, which aren't counted, often outweigh it.", "The gradient at Pt is what is left of large parts that cancel.", "At Eu, In1, In2 and In3, a coarser mesh of k-points may change the gradient by up to a quarter, or by 0.04 × 10²¹ V/m² where it is small.", "The gradients are those of the magnetic state, whose order, uneven filling of the orbitals or slight distortion can give a site a gradient or an asymmetry that the structure's symmetry forbids. Where it makes a site's atoms differ, the largest is given. Vzz runs from −8.77 to −8.47 at In1. An NQR line leaves out the hyperfine field of that order, which would split it.", "Where the asymmetry is near 1, Vzz's sign and axis say little.", "The remaining notes are on the crystal's structure and ground state.", "Spin–orbit coupling takes the ground state's density of states at the Fermi level from 0.39 to 0.47 per eV per atom."]}, "run_times": {"this_property": ["r²SCAN single point with electric field gradients (24 atoms, 392 k-points, spin-polarised): 3.1 min on 60 vCPUs (Intel Xeon).", "r²SCAN single point with electric field gradients on a coarser k-mesh as a check (24 atoms, 180 k-points, spin-polarised): 6.3 min on 16 vCPUs (Intel Xeon).", "r²SCAN single point (24 atoms, 192 k-points, spin-polarised): 3.8 min on 16 vCPUs (AMD EPYC).", "Together these used 5.8 vCPU-hours."]}}